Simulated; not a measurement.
{"formula": "Ca2As2O7", "space_group": "C2/m", "property": "surface energy and band edges", "of": {"face": "(1 1 0)", "termination": "2 O, with Ca at 0.42 Å beneath it as cut"}, "method": {"name": "r²SCAN on a slab, with HSE06 for the band edges that are marked so", "program": "dft", "known_error": "In our tests on ten faces, ionisation energies were on average 0.4 eV off in HSE06 and 0.8 in r²SCAN, and up to 1.1 and 1.7 too low (MgO), and seven faces' affinities 0.3 and 0.4 eV off on average, and up to 0.9 and 1.2; the surface energy is untested."}, "notes": ["The cut breaks 14.0 Ca–O (2.34 to 2.39 Å) bonds per nm², for the two new faces together.", "The slab is bare and stoichiometric. A learned potential (PET-OMat) chose its cut and starting positions, from which r²SCAN relaxed it, with its middle held. A reconstruction may have been missed.", "The remaining notes are on the crystal's structure and ground state.", "A real form can lie above another if it is made at high pressure or temperature. DFT can also misrank two forms, as r²SCAN puts rutile above anatase, and hcp Co above bcc.", "The gap in r²SCAN is typically 20 to 30% too narrow, by our tests."], "caution": "The crystal's structure or ground state is in some doubt; see the notes after the results.", "structure": {"cell": {"a": 7.064, "b": 9.321, "c": 4.909, "beta": 101.5}, "sites": [["Ca", "4g", 0, 0.3067, 0], ["As", "4i", 0.226, 0, 0.4092], ["O", "2c", 0, 0, 0.5], ["O", "4i", 0.381, 0, 0.7135], ["O", "8j", 0.2341, 0.1494, 0.2237]], "relaxed_in": "r²SCAN", "starting_structure": "a calculated one from the Materials Project", "slab": {"atoms": 33, "thickness_A": 16.7, "surface_cell": {"a": 4.91, "b": 5.85, "gamma": 83.1}}}, "values": {"surface_energy_J_per_m2": 0.63, "ionisation_energy_eV": 6.85, "electron_affinity_eV": 2.38, "ionisation_energy_hse06_eV": 7.7, "electron_affinity_hse06_eV": 2.0, "gap_at_face_eV": 4.47, "tensile_surface_stress_averaged_over_directions_N_per_m": 1.0, "outer_atoms_move_out_from_slab_middle_A": {"O": {"least": -0.24, "greatest": 0.13}}}, "ground_state": {"method": "r²SCAN", "program": "dft", "energy_above_hull_meV_per_atom": 9, "magnetic_order": "none"}, "notes_on_the_results": {"notes": ["The remaining notes are on the crystal's structure and ground state.", "The crystal lies 9 meV per atom above another structure of this formula, one built by analogy with a form of Ca₂V₂O₇, in space group P-1."]}, "run_times": {"this_property": ["The learned potential PET-OMat, first guess at the structure, which DFT may not use (11 atoms): 9 s on 4 vCPUs (Intel Xeon).", "The learned potential PET-OMat, screening and relaxations of candidate slabs, 3 runs (at most 128 atoms): from 1.7 min (1 face) to 19 min (14 faces) on 16 vCPUs (AMD EPYC), summing to 23 min.", "r²SCAN relaxation in a fixed cell, 2 runs (cell with vacuum): 9 s (22 atoms, 12 k-points, 5 steps) and 31 s (66 atoms, 6 k-points, 6 steps) on 16 vCPUs.", "r²SCAN relaxation in a fixed cell (33 atoms, 12 k-points, cell with vacuum, 7 steps): 39 s on 4 vCPUs (AMD EPYC 9R45).", "r²SCAN single point, 3 runs: from 7 s (11 atoms, 100 k-points) to 33 s (22 atoms, 20 k-points, cell with vacuum) on 4 vCPUs, summing to 47 s.", "r²SCAN single point, 2 runs (cell with vacuum): 11 s (33 atoms, 20 k-points) and 17 s (66 atoms, 9 k-points) on 16 vCPUs.", "r²SCAN single point with band energies, 3 runs (cell with vacuum): from 37 s (33 atoms, 20 k-points, bands at 38 k-points) to 1.9 min (110 atoms, 9 k-points, bands at 14 k-points) on 16 vCPUs (AMD EPYC), summing to 3.2 min.", "r²SCAN single point with band energies (11 atoms, 36 k-points, bands at 1 k-point): 9 s on 4 vCPUs (AMD EPYC).", "HSE06 single point (11 atoms, 36 k-points): 6 s on 16 vCPUs (AMD EPYC).", "r²SCAN single point, 4 runs: from 8 s (11 atoms, 90 k-points) to 28 s (33 atoms, 15 k-points, cell with vacuum) on 4 vCPUs (AMD EPYC), summing to 72 s.", "r²SCAN single point, 3 runs (cell with vacuum): from 21 s (66 atoms, 4 k-points) to 41 s (110 atoms, 9 k-points) on 16 vCPUs (AMD EPYC), summing to 83 s.", "HSE06 single point, 3 runs (cell with vacuum): from 24 s (33 atoms, 6 k-points) to 67 s (66 atoms, 4 k-points) on 16 vCPUs (AMD EPYC), summing to 2.0 min.", "r²SCAN relaxation in a fixed cell, 3 runs (cell with vacuum): from 15 s (33 atoms, 12 k-points, 6 steps) to 81 s (110 atoms, 6 k-points, 7 steps) on 16 vCPUs (AMD EPYC), summing to 2.0 min.", "r²SCAN single point with band energies (11 atoms, 54 k-points, bands at 1 k-point): 4 s on 4 vCPUs (Intel Xeon 6975P-C).", "Together these used 8.8 vCPU-hours.", "These runs were for 3 cuts of its faces together."]}}